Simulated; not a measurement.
{"formula": "Mg3Se2S", "space_group": "Immm", "property": "lattice thermal conductivity", "of": {"temperature_K": 600}, "method": {"name": "the phonons' Boltzmann equation with three-phonon, four-phonon and isotope scattering, and wave-like tunnelling between branches, on forces from r²SCAN", "program": "The DFT code, phono3py 4.13 and FourPhonon 1.3, with our own scripts for the force constants", "known_error": "In our tests near 300 K, some in PBEsol, crystals that were too anharmonic for this method or had imaginary modes came out at 0.3 to 4 times the measured value."}, "notes": ["Se and S are ordered here on sites with like surroundings, over which a real sample may mix them at random. The conductivity is the ordered model's. Scattering by disorder is left out, so the disordered alloy's may be several times lower, above all where it mixes unlike masses.", "An element's sites are numbered in the order in which the structure lists them.", "Wavevectors q are in the reciprocal axes of the conventional cell.", "The remaining notes are on the crystal's structure and ground state.", "The gap in r²SCAN is typically 20 to 30% too narrow, by our tests."], "caution": "Some of these results are doubtful; see the notes after them.", "values": {"conductivity_W_per_m_K": null}, "structure": {"cell": {"a": 3.803, "b": 5.39, "c": 11.43}, "sites": [["Mg", "2a", 0, 0, 0], ["Mg", "4i", 0, 0, 0.3417], ["Se", "4j", 0.5, 0, 0.1672], ["S", "2d", 0.5, 0, 0.5]], "relaxed_in": "r²SCAN", "starting_structure": "a calculated one from the Alexandria database"}, "ground_state": {"method": "r²SCAN", "program": "dft", "energy_above_hull_meV_per_atom": 18, "magnetic_order": "none"}, "notes_on_the_results": {"notes": ["The conductivity isn't settled, since at 600 K the calculated widths of its phonons are on average 8.4% of their frequencies, and we trust this perturbation theory only up to 8%. Without four-phonon scattering, whose calculated rates are unsure once they are so high, the mean width would be 4.2%. The fitted force constants give no imaginary phonon.", "The solution itself came to 2.78 W/(m K), as a mean over directions. That and the figures below may be far off, and count as no values. In our tests, crystals that were too anharmonic mostly came out at 0.4 to 0.9 times their measured conductivities, but CuI at 4 times. The force constants were fitted to the forces in 156 randomly displaced supercells, with Born charges found by perturbation theory with r²SCAN.", "By direction, the solution came to 2.88 W/(m K) along a, 2.79 along b and 2.66 along c.", "The heat capacity is 2.08 MJ/(m³ K). In displacements as large as classical thermal motion's, the cubic forces are 27% of the harmonic ones. The strongest bonds set that figure, which says little of a loosely held atom. Over all the modes, most of which carry little heat, the phonons' widths are on average 8.4% of their frequencies, and would be 4.2% without four-phonon scattering. Four-phonon collisions make 18% of the scattering of those that carry the heat.", "Half of the heat is carried by phonons below 53 cm⁻¹, and nine tenths below 141, in a spectrum that reaches 355. Half is carried by free paths of over 30 nm, in modes that hold 0.32% of the heat capacity. Half is carried by phonons that are faster than 3.5 km/s, and half by those that live longer than 10 ps. These medians follow whichever modes still carry the heat, so more scattering can raise them.", "By frequency, in steps of 25 cm⁻¹ from zero, the shares of the heat are 22, 27, 16, 13, 10, 4, 2, 1, 1 and 1%, with 4% above 250. By branch, counted from the lowest at each wavevector, the first 6 carry 21, 45, 18, 3, 3 and 1%, and the other 12 together 10%.", "These are the 8 modes with the largest shares of the heat on this mesh of 2,210 wavevectors, each with its number of equivalent wavevectors, its frequency, speed and lifetime, and their joint share: branch 2 at q = (0, 1/13, 0), ×2, 18 cm⁻¹, 3.6 km/s, 240 ps, 6.6%; branch 2 at q = (1/17, 0, 0), ×2, 19 cm⁻¹, 3.6 km/s, 170 ps, 5.4%; branch 2 at q = (0, 0, 1/5), ×2, 22 cm⁻¹, 3.6 km/s, 140 ps, 5.1%; branch 1 at q = (0, 1/13, 0), ×2, 18 cm⁻¹, 3.6 km/s, 130 ps, 3.7%; branch 2 at q = (1/17, 0, 1/5), ×4, 29 cm⁻¹, 3.5 km/s, 67 ps, 3.6%; branch 2 at q = (1/17, 1/13, 1/5), ×8, 34 cm⁻¹, 3.5 km/s, 37 ps, 3.5%; branch 1 at q = (1/17, 0, 1/5), ×4, 28 cm⁻¹, 3.5 km/s, 57 ps, 2.9%; branch 3 at q = (1/17, 1/13, 0), ×4, 43 cm⁻¹, 6.0 km/s, 15 ps, 2.2%. The modes nearest Γ also stand for the longer waves that the mesh misses, so their shares, and those of the lowest frequencies, depend on the mesh. The four-phonon rates are sampled at random, so the lifetime and share of a mode that is scattered mostly that way can be far off.", "It would be 25% higher without four-phonon scattering, 1% higher with one isotope of each element, and the same by relaxation times. Tunnelling between modes gives 12% of it, or 0.34 W/(m K), which is left out of the shares of the heat above. Our own correction for the longest sound waves, which phono3py's mesh samples poorly, gives 13% of the conductivity. In grains of 100 nm, whose walls scatter every phonon, it is 1.84 W/(m K), or 66% as much. Of the heat in those grains, tunnelling aside, half is carried below 82 cm⁻¹ and nine tenths below 185, and the lowest three branches carry 73%. With the bulk crystal's tunnelling, the conductivity within such a grain is 1.99 W/(m K) along a, 1.78 along b and 1.75 along c. Tunnelling isn't calculated again for the mean values without four-phonon scattering, with one isotope of each element and in grains, but is held at 0.34 W/(m K).", "By the fitted force constants, the lowest optical mode at Γ is 113 cm⁻¹, moving the atoms mostly along a, with 90% of its kinetic energy on Se and 10% on Mg (10% on Mg2); and the lowest mode of the waves that double the cell, at q = (0, 1/2, 1/2), is 86 cm⁻¹, moving the atoms mostly along a, with 83% of its kinetic energy on Se and 17% on Mg (11% on Mg1).", "At 600 K its phonons are strongly damped. Heat then also shifts their frequencies, which is left out, and can change the value by a third or more.", "A separate calculation of its harmonic spectrum, by frozen waves, found no imaginary mode at its own wavevectors."]}, "run_times": {"this_property": ["Drawing of randomly displaced supercells: 2 s on 4 vCPUs (Intel Xeon).", "r²SCAN single point, 156 runs: from 7 s (18 atoms, 18 k-points) to 32 s (30 atoms, 15 k-points) on 4 vCPUs (AMD EPYC), summing to 45 min.", "r²SCAN single point, 4 runs: from 8 s (18 atoms, 48 k-points) to 19 s (30 atoms, 36 k-points) on 16 vCPUs (AMD EPYC), summing to 55 s.", "r²SCAN DFPT permittivity and Born charges with their ground state (6 atoms, 128 k-points, further k-points of its own for the field's response): 57 s on 4 vCPUs (AMD EPYC).", "phono3py and FourPhonon, phonon Boltzmann transport with three-phonon scattering and randomly sampled four-phonon processes, after a fit of force constants to given forces (6 atoms, 2,210 three-phonon q-points): 5.8 min on 16 vCPUs (Intel Xeon).", "Together these used 4.9 vCPU-hours."]}}